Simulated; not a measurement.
{"material": "amorphous SiO₂/largely crystalline HfO₂ with an oxide layer of 50% La and 50% Sm", "family": "dipole layers between amorphous silica and largely crystalline hafnia", "design": {"dopant": "La", "codopant": "Sm", "share": 50}, "added_cations_1e14_per_cm2": {"La": 3.63, "Sm": 3.63}, "method": "Learned potentials made this structure. NEP89 quenched the two films, and PET-MAD relaxed them, and then, with every mass set to 25 u, melted the middle of the stack at 5000 K, held it at 3200 K for 4.5 ps, cooled it to 1400 K in 9 ps and then to 100 K, and relaxed it. r²SCAN in our DFT code at 500 eV (PAW, Γ point, dipole correction) then relaxed it for up to 12 steps, towards 0.12 eV/Å. Atoms tagged 0 stayed where the potentials put them, and those tagged 2 moved as one body. The undoped stacks' and crystalline oxides' values were calculated beforehand in our DFT code, with the same PAW files. A threshold shift is the vacuum step of a blank, which is the same stack with a layer of HfO₂, less this stack's. The learned potential is poor for open 4f shells, so it melted Y in place of Sm, and only the DFT relaxation tells the two apart. There Sm is trivalent, with its 4f electrons held in the core, so their levels are left out of the gap.", "check_against_measurements": "This method missed its check: for six elements, differences between mean shifts were 0.32 V off, where 0.25 was allowed and predicting no change gives 0.44. That supports a large change's direction, and not its size. The other quantities are unchecked. No measured shift was compared for Sm.", "limits": "There is no silicon channel, gate metal or fixed charge, and the layer was put at the interface by hand. The potentials have no explicit long-range electrostatics. PET-MAD's energies favour large dipoles more than r²SCAN's do, so it probably exaggerates differences between layers. The slab's free faces can set its gap. The melt's height is fixed by an assumed volume for each oxide, which the added thickness mostly repeats.", "note": "This is one small glass. Its step scatters from glass to glass by 0.6 to 1.2 V, depending on the layer, so only the mean of many is a prediction. A state's shares are as our DFT code divides it among the atoms, and another division would give other shares.", "caution": "Some of these results are doubtful; see the notes after them.", "zero_of_the_shifts": "The blank only adds HfO₂ to HfO₂, which should shift nothing, yet its vacuum step lies 0.26 ± 0.05 V from that of the stack with no layer, for an unknown cause. So the zero of these shifts is unsure by about that much, and those from the blank were mostly more negative than the measured ones.", "threshold_shift_of_all_cells_V": {"mean": -0.546, "standard_error": 0.072, "cells": 128, "mean_from_the_stack_with_no_layer": -0.282}, "r2SCAN": {"vacuum_step_hafnia_less_silica_eV": -0.038, "slab_gap_eV": 4.02, "highest_filled_state_shares": {"Si": 0.0, "O": 0.93, "Hf": 0.03, "Sm": 0.0, "La": 0.03}, "lowest_empty_state_shares": {"Si": 0.14, "O": 0.66, "Hf": 0.1, "Sm": 0.03, "La": 0.07}, "threshold_shift_V": -1.879, "largest_force_left_eV_per_angstrom": 0.064, "dopants": {"La": {"effective_coordination_number": 5.07, "oxygen_bond_angstrom": 2.38, "share_of_its_oxygens_on_Si": 0.43, "share_of_its_oxygens_on_Hf": 0.61}, "Sm": {"effective_coordination_number": 5.17, "oxygen_bond_angstrom": 2.286, "share_of_its_oxygens_on_Si": 0.42, "share_of_its_oxygens_on_Hf": 0.68}}, "Si_O_Si_bridges": 40, "oxygens_on_one_Si": 15, "O_O_bonds": 0}, "structure_from_the_learned_potentials": {"cell_angstrom": [10.5, 10.5, 29.0], "elements": "Si Si O O Si O Si O O O O O Si O O O Si O O O O Si O O Si O O O O O Si O O O O O O Si O O Si O O O Si O O O O O O Si O Si O O O Si O Si Si O Si Si Si Si Si O Si O Si O O O O Hf O Hf O O Hf O O Hf Hf Hf O Hf Hf O Hf O O O O O O O O Hf Hf O O O Hf Hf O Hf O O O O O Hf O O Hf Hf O O O Hf O O O O O Hf O O O Hf Hf O O O O Hf Hf Hf O O O O O Sm O Sm O O Sm O O O La Sm O O La O O O La La", "tags": "11101100101010010100111100111001100011101110011100100000011110100000011022212222111112112111122221212221221222112112221111211121112221221121212111111111111111111111", "positions_angstrom": [[2.793, 4.203, 12.52], [9.493, 3.122, 11.338], [1.675, 4.974, 11.646], [8.092, 8.083, 7.53], [0.349, 3.215, 8.725], [7.667, 6.913, 10.906], [3.524, 4.917, 7.555], [3.116, 3.634, 6.611], [3.129, 1.268, 10.438], [4.098, 6.416, 5.063], [2.708, 10.315, 12.523], [0.769, 2.7, 5.634], [7.791, 0.494, 10.961], [2.774, 8.664, 6.033], [2.64, 6.227, 7.196], [7.474, 1.398, 9.632], [5.498, 5.743, 5.696], [0.692, 4.739, 8.845], [1.29, 6.825, 5.108], [4.812, 10.078, 5.627], [6.128, 0.367, 14.875], [4.588, 5.191, 10.448], [4.8, 7.497, 16.407], [4.727, 9.79, 10.296], [6.309, 0.128, 5.822], [5.06, 5.32, 7.202], [8.034, 4.4, 16.25], [6.66, 1.921, 17.893], [3.565, 4.826, 9.175], [6.863, 2.955, 7.265], [2.055, 2.389, 6.59], [5.062, 1.743, 8.889], [9.68, 8.066, 12.396], [10.346, 6.828, 7.449], [1.585, 2.335, 8.149], [8.13, 5.674, 8.543], [8.687, 1.66, 11.769], [5.693, 0.164, 13.325], [6.866, 0.074, 12.202], [6.619, 6.899, 5.64], [9.502, 1.685, 13.419], [10.401, 2.585, 10.146], [4.273, 6.753, 10.789], [3.594, 10.123, 8.062], [2.75, 7.057, 5.802], [8.549, 4.354, 10.901], [6.124, 4.921, 10.041], [9.747, 7.565, 9.734], [6.418, 1.572, 5.062], [9.166, 7.465, 5.208], [4.967, 9.168, 13.327], [3.431, 10.082, 6.456], [10.021, 4.987, 5.697], [7.791, 7.989, 5.922], [2.642, 0.963, 6.092], [6.151, 4.342, 5.088], [6.517, 0.387, 7.407], [7.981, 5.887, 16.868], [4.745, 1.337, 12.716], [4.106, 0.499, 9.384], [3.214, 1.29, 12.093], [9.66, 3.036, 7.618], [7.625, 5.46, 10.119], [9.029, 7.041, 8.369], [10.364, 6.546, 5.838], [6.956, 3.012, 5.632], [6.589, 1.735, 8.292], [8.534, 3.008, 5.235], [9.867, 3.431, 6.043], [10.089, 3.139, 12.846], [8.856, 8.073, 11.064], [7.341, 9.453, 5.369], [5.913, 7.405, 23.932], [8.306, 9.154, 21.924], [3.106, 0.404, 23.879], [5.313, 7.521, 18.361], [5.584, 2.155, 22.12], [9.722, 0.401, 22.41], [5.913, 0.405, 23.932], [3.056, 9.156, 21.922], [0.229, 7.468, 18.732], [6.678, 5.869, 17.905], [4.198, 0.385, 20.314], [2.673, 2.149, 19.837], [3.032, 2.337, 16.479], [7.057, 9.154, 23.509], [4.185, 7.514, 20.153], [8.141, 2.18, 19.78], [4.471, 7.405, 22.405], [1.638, 7.397, 20.183], [2.767, 9.19, 19.81], [3.094, 0.716, 15.508], [9.428, 7.339, 20.319], [5.584, 5.654, 22.12], [3.055, 2.156, 21.922], [0.664, 0.402, 23.935], [3.055, 5.658, 21.923], [1.642, 0.41, 20.031], [8.354, 3.906, 23.884], [8.023, 5.632, 19.87], [1.809, 5.652, 23.51], [5.913, 3.906, 23.933], [0.334, 9.153, 22.122], [4.202, 4.19, 11.622], [7.058, 5.654, 23.51], [1.808, 2.152, 23.51], [10.127, 0.006, 16.458], [7.058, 2.154, 23.51], [0.663, 3.903, 23.938], [3.104, 3.905, 23.878], [9.167, 5.925, 18.106], [4.102, 9.37, 18.198], [8.305, 2.156, 21.925], [3.924, 8.608, 11.64], [4.786, 3.427, 16.212], [3.105, 7.405, 23.881], [9.721, 7.402, 22.41], [4.472, 3.906, 22.406], [6.906, 0.446, 20.088], [10.362, 0.379, 13.446], [8.203, 7.206, 16.01], [2.73, 5.64, 19.782], [0.333, 5.653, 22.123], [9.393, 3.954, 20.242], [1.559, 1.828, 17.936], [1.366, 9.065, 18.264], [0.333, 2.153, 22.125], [5.454, 0.416, 18.711], [4.12, 3.913, 20.277], [9.275, 8.981, 18.315], [0.665, 7.402, 23.935], [1.81, 9.151, 23.509], [9.721, 3.902, 22.411], [3.148, 4.913, 13.895], [8.354, 7.405, 23.884], [8.354, 0.403, 23.882], [2.306, 8.077, 14.76], [7.989, 9.151, 19.838], [4.473, 0.406, 22.407], [0.15, 0.322, 18.356], [5.583, 9.156, 22.119], [9.439, 0.338, 20.217], [8.305, 5.657, 21.925], [2.039, 8.15, 11.482], [6.952, 3.902, 19.819], [6.815, 2.6, 15.77], [9.351, 1.981, 18.241], [1.006, 9.05, 13.247], [1.803, 3.853, 16.169], [6.645, 9.303, 18.079], [5.329, 3.943, 18.407], [8.42, 1.852, 14.546], [1.664, 3.901, 19.669], [2.453, 2.588, 12.658], [0.158, 3.874, 17.773], [3.923, 9.263, 15.477], [1.4, 6.017, 18.002], [8.442, 9.583, 10.542], [2.99, 5.922, 15.851], [6.891, 7.404, 19.89], [4.052, 5.75, 18.265], [4.052, 2.002, 18.314], [1.594, 6.415, 9.989], [8.29, 9.526, 16.094]]}, "structure_after_r2SCAN": {"cell_angstrom": [10.5, 10.5, 29.0], "elements": "Si Si O O Si O Si O O O O O Si O O O Si O O O O Si O O Si O O O O O Si O O O O O O Si O O Si O O O Si O O O O O O Si O Si O O O Si O Si Si O Si Si Si Si Si O Si O Si O O O O Hf O Hf O O Hf O O Hf Hf Hf O Hf Hf O Hf O O O O O O O O Hf Hf O O O Hf Hf O Hf O O O O O Hf O O Hf Hf O O O Hf O O O O O Hf O O O Hf Hf O O O O Hf Hf Hf O O O O O Sm O Sm O O Sm O O O La Sm O O La O O O La La", "tags": "11101100101010010100111100111001100011101110011100100000011110100000011022212222111112112111122221212221221222112112221111211121112221221121212111111111111111111111", "positions_angstrom": [[2.633, 4.222, 12.415], [9.472, 3.224, 11.333], [1.532, 4.915, 11.463], [8.092, 8.083, 7.53], [0.36, 3.24, 8.71], [7.554, 6.977, 10.826], [3.524, 4.917, 7.555], [3.116, 3.634, 6.611], [3.067, 1.306, 10.367], [4.098, 6.416, 5.063], [2.622, 10.322, 12.416], [0.769, 2.7, 5.634], [7.758, 0.568, 10.962], [2.774, 8.664, 6.033], [2.64, 6.227, 7.196], [7.476, 1.448, 9.616], [5.498, 5.743, 5.696], [0.736, 4.758, 8.704], [1.29, 6.825, 5.108], [4.812, 10.078, 5.627], [5.905, 0.388, 14.808], [4.529, 5.205, 10.441], [4.54, 7.465, 16.315], [4.668, 9.807, 10.3], [6.309, 0.128, 5.822], [5.06, 5.32, 7.202], [7.706, 4.474, 16.147], [6.222, 1.963, 17.755], [3.544, 4.804, 9.162], [6.863, 2.955, 7.265], [2.055, 2.389, 6.59], [5.058, 1.741, 8.879], [9.476, 8.102, 12.402], [10.346, 6.828, 7.449], [1.585, 2.335, 8.149], [8.13, 5.674, 8.543], [8.634, 1.763, 11.733], [5.566, 0.181, 13.237], [6.808, 0.164, 12.19], [6.619, 6.899, 5.64], [9.364, 1.818, 13.416], [10.397, 2.683, 10.155], [4.186, 6.77, 10.735], [3.594, 10.123, 8.062], [2.75, 7.057, 5.802], [8.521, 4.445, 10.89], [6.073, 4.932, 10.052], [9.695, 7.605, 9.739], [6.418, 1.572, 5.062], [9.166, 7.465, 5.208], [4.888, 9.174, 13.227], [3.431, 10.082, 6.456], [10.021, 4.987, 5.697], [7.791, 7.989, 5.922], [2.642, 0.963, 6.092], [6.151, 4.342, 5.088], [6.517, 0.387, 7.407], [7.602, 5.963, 16.756], [4.634, 1.37, 12.646], [4.082, 0.518, 9.374], [3.105, 1.312, 12.023], [9.66, 3.036, 7.618], [7.563, 5.501, 10.096], [9.029, 7.041, 8.369], [10.364, 6.546, 5.838], [6.956, 3.012, 5.632], [6.589, 1.735, 8.292], [8.534, 3.008, 5.235], [9.867, 3.431, 6.043], [9.972, 3.274, 12.869], [8.74, 8.122, 11.028], [7.341, 9.453, 5.369], [5.416, 7.474, 23.797], [7.808, 9.223, 21.79], [2.608, 0.473, 23.744], [4.906, 7.571, 18.284], [5.086, 2.224, 21.986], [9.225, 0.47, 22.275], [5.415, 0.474, 23.797], [2.558, 9.224, 21.788], [-0.198, 7.536, 18.609], [6.305, 5.928, 17.794], [3.726, 0.444, 20.168], [2.212, 2.209, 19.692], [2.585, 2.385, 16.316], [6.559, 9.223, 23.374], [3.72, 7.601, 20.042], [7.713, 2.237, 19.646], [3.974, 7.474, 22.27], [1.171, 7.461, 20.07], [2.322, 9.25, 19.677], [2.734, 0.807, 15.291], [8.966, 7.415, 20.182], [5.086, 5.723, 21.985], [2.558, 2.225, 21.788], [0.166, 0.47, 23.8], [2.558, 5.727, 21.788], [1.175, 0.473, 19.879], [7.856, 3.974, 23.749], [7.604, 5.688, 19.742], [1.311, 5.721, 23.375], [5.415, 3.975, 23.799], [-0.164, 9.222, 21.987], [4.107, 4.222, 11.616], [6.56, 5.723, 23.376], [1.311, 2.221, 23.375], [9.786, -0.006, 16.298], [6.56, 2.222, 23.376], [0.166, 3.972, 23.803], [2.606, 3.973, 23.743], [8.773, 6.018, 17.981], [3.688, 9.411, 18.044], [7.807, 2.224, 21.791], [3.794, 8.616, 11.602], [4.307, 3.51, 16.041], [2.607, 7.474, 23.746], [9.223, 7.471, 22.276], [3.974, 3.974, 22.271], [6.445, 0.523, 19.972], [10.284, 0.564, 13.397], [7.804, 7.248, 15.852], [2.248, 5.699, 19.654], [-0.165, 5.721, 21.988], [8.955, 4.02, 20.088], [1.11, 1.89, 17.765], [0.949, 9.121, 18.134], [-0.165, 2.222, 21.99], [5.018, 0.481, 18.594], [3.621, 3.96, 20.147], [8.855, 9.066, 18.197], [0.167, 7.471, 23.8], [1.312, 9.22, 23.374], [9.223, 3.971, 22.276], [2.884, 5.016, 13.754], [7.856, 7.474, 23.75], [7.857, 0.472, 23.748], [2.117, 8.089, 14.736], [7.545, 9.221, 19.711], [3.975, 0.475, 22.272], [-0.274, 0.387, 18.218], [5.086, 9.224, 21.984], [8.974, 0.412, 20.084], [7.807, 5.725, 21.79], [1.916, 8.142, 11.436], [6.53, 3.954, 19.726], [6.43, 2.681, 15.604], [8.908, 2.024, 18.08], [0.82, 9.128, 13.258], [1.371, 3.908, 15.982], [6.219, 9.374, 17.963], [4.892, 4.0, 18.275], [8.195, 1.944, 14.45], [1.2, 3.954, 19.494], [2.324, 2.604, 12.567], [-0.291, 3.938, 17.592], [3.734, 9.346, 15.468], [0.977, 6.086, 17.872], [8.376, 9.647, 10.516], [2.664, 5.942, 15.761], [6.441, 7.465, 19.77], [3.611, 5.859, 18.174], [3.594, 2.024, 18.155], [1.555, 6.45, 9.902], [7.907, 9.552, 15.983]]}, "notes_on_the_results": {"known_limit": "Where our DFT code holds a lanthanide's 4f shell in the core, it uses pslibrary's PAW files with an added f projector. That projector was set by agreement with VASP, so a repeat in VASP isn't wholly independent. "}, "run_times": ["melt and quench of 2 cells with the learned potential PET-MAD, 64 runs (164 atoms): 2,513 to 6,662 s each on 4 vCPUs (AMD EPYC, Intel Xeon).", "r²SCAN relaxation in our DFT code, 128 runs (164 atoms): 166 to 1,082 s each on 16 vCPUs (AMD EPYC, Intel Xeon).", "HSE06 single point in our DFT code, 4 runs (164 atoms): 564 to 1,004 s each on 16 vCPUs (AMD EPYC, Intel Xeon)."]}